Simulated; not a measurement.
{"material": "amorphous Ti₆₇Hf₂₃Si₁₀ oxide", "family": "amorphous high-κ oxides", "design": {"base": "Ti", "second": "Hf", "second_percent": 23, "third": "Si", "third_percent": 10, "fourth": null, "fourth_percent": 0, "nitrogen": 0}, "nominal_atomic_percent": {"Hf": 7.67, "O": 66.67, "Si": 3.33, "Ti": 22.33}, "method": "One cell of this glass, which learned potentials quenched from the melt and DFT then relaxed. One cell's values scatter about the glass's. Springs kept the hot anions from pairing. So fast a quench leaves more disorder than a real glass has, and the composition may really crystallise or unmix. VASP then calculated the cells in r²SCAN+rVV10 at one k-point, without spin. A cell counts as relaxed if no force is over 0.15 eV/Å. A learned potential proposes how the ions follow a strain or a field, and directions in which it slides are pinned. That can leave one cell's modulus a fifth too high. The moduli are Voigt's averages, an upper bound. Neighbours are counted within 1.32 times the cation's usual distance to its three nearest anions, and their means are over the cations. The mean bond length averages each kind of bond's median. The formation energy is from the elements' crystals and molecules, whose runs had their own cutoff and k-meshes, with no correction. The electrons' responses are plain r²SCAN's. The spectrum is of independent electrons on a finer mesh, with the empty bands raised by HSE06's shift. Tauc's line is fitted where α is 30,000 to 200,000 per cm, and no gap is given where it ends well below the cells' lowest transitions. The index is at 633 nm, from ε∞ in a finite field, with that spectrum's dispersion.", "check_against_measurements": {"summary": "Against measurements on dense films and bulk glasses of oxides and oxynitrides, this method's mean error, and its root-mean-square error in a change, were: density 1% low and 5% (45 cases); Young's modulus 18% low and 21% (29 cases); index 1% high and 3% (34 cases); dielectric constant κ 3% low and 37% (76 cases); Tauc gap 13% low and 23% (31 cases, and 1 with no value). Over amorphous materials of all sorts, they were 1% high and 2% for 50 bond lengths, and 1% high and 13% for 53 coordination numbers. No formation energy or thermal conductivity was compared.", "properties": {"density": {"bar": "met", "least_change_taken_as_resolved": "12%"}, "Young's modulus": {"bar": "missed, with an error in a change of 21% (23% among films), against a bar of 11% and 64% for predicting no change", "least_change_taken_as_resolved": "26%"}, "refractive index": {"bar": "missed, with an error in a change of 4.1% among films, against a bar of 3.5% and 19% for predicting no change", "least_change_taken_as_resolved": "7%"}, "dielectric constant κ": {"bar": "missed, with an error in a change of 37% (45% among films), against a bar of 15% and 90% for predicting no change", "least_change_taken_as_resolved": "57%"}, "Tauc gap": {"bar": "missed, with an error in a change of 23%, against a bar of 9% and 39% for predicting no change", "least_change_taken_as_resolved": "26%"}, "mean bond length": {"bar": "missed, with an error in a change of 2.7% among films, against a bar of 2% and 22% for predicting no change", "least_change_taken_as_resolved": "4%"}, "mean coordination number": {"bar": "missed, with an error in a change of 13% (15% among films), against a bar of 10% and 69% for predicting no change", "least_change_taken_as_resolved": "17%"}}}, "atoms_in_the_cell": {"Hf": 8, "O": 68, "Si": 3, "Ti": 23}, "density_g_per_cm3": 5.116, "youngs_modulus_gpa": 126.911, "mean_coordination": 5.706, "mean_bond_length_angstrom": 1.973, "formation_energy_ev_per_atom": -3.357, "bulk_modulus_gpa": 88.785, "shear_modulus_gpa": 50.291, "failures": [], "structure_from_the_learned_potential": {"cubic_cell_side_angstrom": 10.673, "positions_angstrom": {"Hf": [[7.665, 2.829, 1.722], [5.347, 5.675, 1.45], [9.175, 6.767, 7.098], [2.152, 4.856, 4.533], [6.915, 3.848, 6.681], [0.311, 4.562, 1.573], [0.771, 10.331, 1.848], [0.196, 9.634, 9.075]], "O": [[7.235, 5.925, 0.277], [2.016, 8.744, 5.907], [1.817, 5.268, 0.382], [7.886, 1.2, 3.042], [9.56, 2.844, 5.04], [7.055, 2.502, 8.226], [4.953, 5.69, 10.082], [6.666, 7.989, 4.936], [8.173, 8.92, 3.055], [0.359, 9.078, 3.612], [6.503, 9.901, 1.206], [5.75, 2.067, 0.983], [2.821, 6.173, 8.842], [3.045, 9.756, 8.536], [4.016, 3.979, 1.079], [9.975, 5.493, 10.517], [0.091, 6.508, 2.199], [9.405, 8.233, 8.565], [4.343, 6.861, 5.776], [6.857, 8.264, 9.774], [3.632, 6.624, 1.805], [4.054, 4.904, 3.788], [0.061, 5.297, 4.637], [4.782, 1.18, 9.039], [6.326, 6.982, 2.58], [3.807, 8.813, 3.145], [1.413, 4.072, 9.021], [2.751, 2.461, 10.446], [10.612, 1.033, 3.261], [7.258, 7.597, 7.43], [4.755, 7.564, 8.17], [0.755, 10.157, 7.297], [2.202, 2.881, 5.306], [7.138, 3.866, 4.608], [3.945, 3.875, 8.346], [3.998, 0.377, 0.588], [1.305, 7.915, 9.541], [4.283, 9.4, 5.863], [8.01, 1.174, 0.477], [1.161, 0.364, 10.262], [7.08, 1.621, 5.969], [9.137, 4.031, 2.526], [0.126, 2.842, 0.535], [6.505, 9.884, 7.068], [2.273, 1.625, 7.984], [1.457, 3.645, 2.992], [8.169, 3.534, 10.512], [6.856, 0.224, 9.153], [10.084, 7.943, 5.723], [4.252, 1.13, 6.588], [8.652, 6.521, 3.898], [2.278, 1.112, 2.321], [6.269, 4.11, 2.367], [9.12, 10.629, 8.892], [4.039, 8.462, 0.177], [5.005, 3.481, 5.95], [1.762, 0.403, 5.131], [8.496, 5.071, 6.232], [1.884, 8.797, 1.434], [9.726, 9.867, 0.977], [5.895, 5.382, 7.541], [2.728, 4.905, 6.465], [9.906, 2.334, 8.674], [8.098, 5.565, 8.699], [9.344, 10.623, 5.544], [0.132, 5.962, 7.817], [1.934, 6.878, 4.193], [4.443, 2.211, 3.275]], "Si": [[8.43, 5.11, 10.216], [7.424, 7.564, 3.559], [3.353, 8.192, 1.7]], "Ti": [[6.4, 6.567, 9.143], [5.855, 0.491, 0.082], [4.044, 5.71, 7.432], [7.726, 9.214, 8.537], [9.018, 4.541, 4.437], [5.265, 3.641, 4.033], [2.718, 10.439, 6.588], [8.539, 1.374, 4.844], [3.131, 0.759, 9.581], [0.892, 5.992, 9.389], [3.21, 4.393, 10.08], [8.368, 1.681, 9.344], [0.201, 9.614, 5.448], [8.137, 10.283, 1.858], [5.965, 0.932, 7.427], [10.65, 7.15, 3.793], [3.266, 8.063, 9.301], [3.268, 2.858, 6.872], [1.449, 1.811, 3.801], [0.805, 2.467, 9.608], [3.873, 2.128, 1.533], [5.676, 8.227, 6.386], [3.296, 8.061, 4.762]]}}, "structure_relaxed_by_dft": {"cubic_cell_side_angstrom": 10.63, "positions_angstrom": {"Hf": [[7.702, 2.757, 1.764], [5.361, 5.624, 1.468], [9.083, 6.742, 7.029], [2.204, 4.858, 4.438], [6.908, 3.787, 6.711], [0.294, 4.59, 1.523], [0.85, 10.3, 1.773], [0.073, 9.548, 9.166]], "O": [[7.178, 5.928, 0.269], [1.996, 8.75, 5.873], [1.834, 5.256, 0.34], [7.795, 1.147, 3.091], [9.766, 2.737, 4.854], [6.891, 2.545, 8.331], [4.89, 5.673, 10.035], [6.691, 8.107, 4.882], [8.33, 8.787, 2.987], [0.441, 9.058, 3.624], [6.664, 9.861, 1.231], [5.781, 1.877, 0.978], [2.795, 6.173, 8.745], [3.033, 9.715, 8.479], [4.046, 3.914, 1.066], [9.914, 5.492, 10.437], [0.05, 6.513, 2.191], [9.297, 8.166, 8.556], [4.362, 6.889, 5.691], [6.75, 8.24, 9.746], [3.646, 6.59, 1.777], [4.13, 4.859, 3.728], [0.114, 5.289, 4.653], [4.708, 1.089, 9.084], [6.327, 6.937, 2.602], [3.859, 8.819, 3.096], [1.398, 4.085, 8.903], [2.721, 2.469, 10.376], [10.434, 0.912, 3.064], [7.186, 7.578, 7.387], [4.717, 7.551, 8.097], [0.684, 10.051, 7.342], [2.202, 2.883, 5.232], [7.251, 3.61, 4.604], [3.907, 3.86, 8.283], [3.822, 0.346, 0.669], [1.297, 7.883, 9.505], [4.246, 9.423, 5.821], [8.366, 1.2, 0.577], [1.142, 0.362, 10.238], [7.121, 1.633, 6.134], [9.131, 4.02, 2.507], [0.151, 2.885, 0.464], [6.421, 9.876, 7.145], [2.21, 1.608, 7.938], [1.409, 3.666, 2.953], [8.081, 3.534, 10.507], [6.823, 0.253, 9.276], [10.011, 7.92, 5.681], [4.214, 1.15, 6.607], [8.598, 6.431, 3.968], [2.198, 1.211, 2.41], [6.294, 4.053, 2.356], [9.034, 10.608, 8.807], [4.097, 8.474, 0.153], [5.024, 3.463, 5.918], [1.565, 0.475, 5.166], [8.501, 4.961, 6.224], [1.919, 8.724, 1.406], [9.808, 9.677, 0.821], [5.853, 5.369, 7.486], [2.747, 4.907, 6.37], [9.773, 2.383, 8.611], [8.019, 5.526, 8.645], [9.228, 10.597, 5.478], [0.103, 5.973, 7.737], [1.963, 6.876, 4.14], [4.508, 2.149, 3.271]], "Si": [[8.365, 5.096, 10.17], [7.45, 7.538, 3.548], [3.398, 8.16, 1.669]], "Ti": [[6.332, 6.55, 9.095], [5.646, 0.297, 0.159], [4.037, 5.727, 7.349], [7.649, 9.204, 8.54], [9.082, 4.504, 4.434], [5.328, 3.573, 4.006], [2.634, 10.408, 6.595], [8.453, 1.436, 4.845], [3.005, 0.78, 9.552], [0.885, 5.976, 9.293], [3.221, 4.386, 10.027], [8.29, 1.689, 9.399], [0.149, 9.622, 5.477], [8.296, 10.224, 1.848], [5.89, 0.968, 7.521], [0.009, 7.185, 3.785], [3.245, 8.042, 9.249], [3.249, 2.87, 6.8], [1.164, 1.861, 3.834], [0.748, 2.504, 9.472], [3.826, 2.099, 1.578], [5.659, 8.264, 6.322], [3.3, 8.096, 4.709]]}}, "run_times": ["melt and quench on the learned potential PET-MAD-S 1.6 (with VASP's single points, to correct its pressure), 6 runs (99 to 102 atoms): 7,202 to 9,181 s each on 4 vCPUs (AMD EPYC).", "r²SCAN+rVV10 relaxation in VASP, 6 runs (99 to 102 atoms): 314 to 2,814 s each on 16 vCPUs (AMD EPYC, Intel Xeon).", "r²SCAN response to a field in VASP, 4 runs (99 to 102 atoms): 887 to 2,087 s each on 16 vCPUs (AMD EPYC, Intel Xeon).", "r²SCAN+rVV10 force constants in VASP, 4 runs (99 to 102 atoms): 900 to 1,348 s each on 16 vCPUs (AMD EPYC, Intel Xeon).", "r²SCAN+rVV10 elastic constants in VASP, 6 runs (99 to 102 atoms): 947 to 2,650 s each on 16 vCPUs (AMD EPYC, Intel Xeon).", "HSE06 levels in VASP, 4 runs (99 to 102 atoms): 219 to 320 s each on 16 vCPUs (AMD EPYC, Intel Xeon).", "r²SCAN optical spectrum in VASP, 4 runs (99 to 102 atoms): 638 to 819 s each on 16 vCPUs (AMD EPYC, Intel Xeon)."]}